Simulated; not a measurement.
{"formula": "ZnS", "space_group": "F-43m", "property": "a dopant's or impurity's charge states, levels and formation energy", "of": {"defect": "Ti on Zn's site"}, "series": ["Guests on Zn's site in ZnS (F-43m)", "Ti on Zn's site in different crystals"], "results": {"r²SCAN": {"method": {"name": "r²SCAN supercell at one k-point, searched from several starting structures in PBEsol, corrected for its size, and set against HSE06's band edges, with the energies of the states that are stable or nearly so from a larger supercell of 128 atoms", "program": "VASP 6.6.1 for the supercells and the alignment of the band edges, and our DFT code for the host's permittivities, gap in HSE06 and competing phases, with our own scripts for the search, the relaxations and the size correction", "known_error": "As it's run here, against 45 measured levels of 3d metals on a site (19 in Si or Ge), this method was 0.21 eV off on average, or 17% of the gap (101% at worst), and mostly too high, where guessing mid-gap is 24% off. Any that it didn't find in the gap (8) count as at its edge. That missed our pass mark, since it often mistook the change from one guest to another. As it's run here, 30 levels of 3d metals were 0.19 eV from measured ones on average, or 22% of their mean depth, and mostly too high. Any that it didn't find in the gap (1) count as at its edge. The tests of the method as it's run here weren't blind: the calculation, and our rules for which values count, were refined after results on those cases had been seen, though nothing was fitted to them. With earlier builds and no larger supercell, a blind test passed our mark on 28 levels of Ti to Cu, nearly all in tetrahedral semiconductors, whose depths were 0.18 eV from measured ones on average (21% of the mean depth), though both in gaps of over 3.5 eV were 0.8 eV too high. Formation energies were checked only for 8 interstitial 3d metals in Si, and were 0.43 eV (16%) from measured ones on average, and mostly too low.", "formation_energies": "They are VASP's, all lowered by 0.07 eV, which is our DFT code's difference from it on single points at a charge of +1, each with its own elements. That is because VASP's PAW files here are lighter."}, "values": {"host_band_gap_in_HSE06_eV": 3.38, "stable_charges": [2, 1, 0], "transition_levels": [{"charges": "+2/+1", "above_valence_band_eV": 0.95, "below_conduction_band_eV": 2.43}, {"charges": "+1/0", "above_valence_band_eV": 1.95, "below_conduction_band_eV": 1.43}], "formation_energy_with_fermi_level_at_valence_band_top_eV": {"+2": -1.54, "+1": -0.59, "0": 1.35, "-1": 5.38, "-2": 9.1}, "formation_energy_with_fermi_level_in_mid_gap_eV": 1.09, "growth_for_these_energies": {"favours_the_defect": "most", "chemical_potentials_from_elements_at_0_K_eV": {"Ti": -1.35, "Zn": 0.0}, "in_equilibrium_with": ["solid TiS from the Materials Project"]}, "unpaired_electrons": {"+2": 0, "+1": 1, "0": 2}}, "bader_charges": {"method": "Bader's partition of r²SCAN's density in our DFT code, on VASP's structures and spins, in units of e. They are usually much smaller than formal charges.", "by_the_cell's_charge": {"+2": {"guest": 1.85, "atom_that_it_replaces": 0.97, "nearest_neighbours": [{"element": "S", "count": 4, "mean_charge": -0.97, "in_the_perfect_crystal": -0.97}]}, "+1": {"guest": 1.7, "atom_that_it_replaces": 0.97, "nearest_neighbours": [{"element": "S", "count": 4, "mean_charge": -1.03, "in_the_perfect_crystal": -0.97}]}, "0": {"guest": 1.42, "atom_that_it_replaces": 0.97, "nearest_neighbours": [{"element": "S", "count": 4, "mean_charge": -1.07, "in_the_perfect_crystal": -0.97}]}}}, "second_code": {"method": "Our DFT code repeated the stable states in r²SCAN as single points on VASP's structures and spins, with its own PAW files and its own energies of the elements. It then searched each for a lower electronic state, with the spin free and the atoms held. The structures, the band edges, any change in a larger supercell and any hydrogen-like estimate are taken from the first calculation, so those aren't checked.", "levels_above_valence_band": {"(+2/+1)": {"VASP_eV": 0.95, "dft_eV": 0.94, "difference_as_percent_of_the_gap": -0.3}, "(+1/0)": {"VASP_eV": 1.95, "dft_eV": 1.96, "difference_as_percent_of_the_gap": 0.4}}, "formation_energy_from_the_elements_in_mid_gap": {"VASP_eV": -0.19, "dft_eV": -0.26, "difference_as_percent": -36.9}, "search_by_charge": {"+2": "It found no state more than 0.05 eV lower.", "+1": "It found no state more than 0.05 eV lower.", "0": "It found no state more than 0.05 eV lower."}}, "g0w0": {"method": "Our DFT code ran G₀W₀ from r²SCAN, without spin–orbit coupling, on the host's own cell, with a k-mesh of 4×4×4, and on the defect's closed shells, with the supercell's 54 sites and one k-point. A closed shell's quasiparticle gives the level with the atoms held, and our own code corrects that for the cell's size, taking its charge as a point. VASP's energy of the relaxation that follows is added where an electron leaves, and subtracted where one arrives. A level that takes several electrons at once is the mean of its steps. These levels weren't converged in the cell's size or checked against measurements, and a d or f level can depend strongly on the functional from which G₀W₀ starts.", "host's_gap_eV": 3.76, "levels": {"(+2/+1)": {"r²SCAN's_level_as_percent_of_HSE06's_gap": 28, "G₀W₀'s_level_above_its_valence_band_eV": 1.22, "as_percent_of_its_gap": 32, "steps": [{"from_charge": 2, "to_charge": 1, "G₀W₀'s_level_with_the_atoms_held_eV": 1.59, "r²SCAN's_relaxation_energy_eV": 0.37}]}}}}, "HSE06": {"method": {"name": "HSE06 supercell at one k-point, with the atoms relaxed from where r²SCAN left them after a search in PBEsol, and corrected for its size, with r²SCAN's changes of energy in a larger supercell of 128 atoms", "program": "Our DFT code, after the semilocal runs in VASP 6.6.1, with our own scripts for the search, the relaxations and the size correction", "known_error": "As it's run here, against 45 measured levels of 3d metals on a site (19 in Si or Ge), this method was 0.18 eV off on average, or 16% of the gap (101% at worst), where guessing mid-gap is 24% off. Any that it didn't find in the gap (7) count as at its edge. That missed our pass mark, since it often mistook the change from one guest to another. As it's run here, 30 levels of 3d metals were 0.18 eV from measured ones on average, or 21% of their mean depth. Any that it didn't find in the gap (5) count as at its edge. The tests of the method as it's run here weren't blind: the calculation, and our rules for which values count, were refined after results on those cases had been seen, though nothing was fitted to them."}, "values": {"host_band_gap_eV": 3.38, "stable_charges": [2, 1, 0], "transition_levels": [{"charges": "+2/+1", "above_valence_band_eV": 0.61, "below_conduction_band_eV": 2.77}, {"charges": "+1/0", "above_valence_band_eV": 1.88, "below_conduction_band_eV": 1.49}], "capture_of_a_carrier": {"charge_before": 0, "captures": "hole", "zero_phonon_line_eV": 1.88, "relaxation_energy_eV": 0.36, "mean_phonon_energy_meV": 37, "huang_rhys_factor": 9.7, "classical_barrier_to_nonradiative_capture_eV": 1.62, "emission_peak_if_radiative_eV": 1.52, "emission_width_at_300_K_eV": 0.35}}, "second_code": {"method": "For a random sample, VASP repeated this study in HSE06 with its own PAW files, from the same structures of r²SCAN's, which it relaxed. It shares the host's gap, the step from the supercell's k-point to the valence-band top, the permittivity and r²SCAN's changes in a larger supercell. It tried only the spins that r²SCAN had, and made no search for a lower state.", "levels_above_valence_band": {"(+2/+1)": {"dft_eV": 0.61, "VASP_eV": 0.61, "difference_as_percent_of_the_gap": 0.0}, "(+1/0)": {"dft_eV": 1.88, "VASP_eV": 1.85, "difference_as_percent_of_the_gap": -1.0}}, "formation_energy_from_the_elements_in_mid_gap": {"dft_eV": -0.47, "VASP_eV": -0.45, "difference_as_percent": 4.2}}}, "DD-RSH-CAM": {"method": {"name": "DD-RSH-CAM supercell at one k-point, with the atoms relaxed from where r²SCAN left them after a search in PBEsol, and corrected for its size, with r²SCAN's changes of energy in a larger supercell of 128 atoms", "program": "Our DFT code, after the semilocal runs in VASP 6.6.1, with our own scripts for the search, the relaxations and the size correction", "known_error": "As it's run here, against 42 measured levels of 3d metals on a site (19 in Si or Ge), this method was 0.23 eV off on average, or 19% of the gap (89% at worst), where guessing mid-gap is 24% off. Any that it didn't find in the gap (7) count as at its edge. That missed our pass mark, since it often mistook the change from one guest to another. It gave no value for 3 more. As it's run here, 27 levels of 3d metals were 0.44 eV from measured ones on average, or 51% of their mean depth. We count that as a miss. Any that it didn't find in the gap (7) count as at its edge. It gave no value for 3 more, which may be the harder ones. The tests of the method as it's run here weren't blind: the calculation, and our rules for which values count, were refined after results on those cases had been seen, though nothing was fitted to them."}, "values": {"host_band_gap_eV": 4.09, "stable_charges": [2, 1, 0], "transition_levels": [{"charges": "+2/+1", "above_valence_band_eV": 0.74, "below_conduction_band_eV": 3.35}, {"charges": "+1/0", "above_valence_band_eV": 2.23, "below_conduction_band_eV": 1.86}], "capture_of_a_carrier": {"charge_before": 0, "captures": "hole", "zero_phonon_line_eV": 2.23, "relaxation_energy_eV": 0.4, "mean_phonon_energy_meV": 39, "huang_rhys_factor": 10.3, "classical_barrier_to_nonradiative_capture_eV": 2.08, "emission_peak_if_radiative_eV": 1.83, "emission_width_at_300_K_eV": 0.37}}, "second_code": {"method": "For a random sample, VASP repeated this study in DD-RSH-CAM with its own PAW files, from the same structures of r²SCAN's, which it relaxed. It shares the host's gap, the step from the supercell's k-point to the valence-band top, the permittivity and r²SCAN's changes in a larger supercell. It tried only the spins that r²SCAN had, and made no search for a lower state."}}}, "formation_energy_from_the_elements_in_mid_gap": {"about": "The guest comes from its element at 0 K, and any atom that it replaces returns to its own, so no compound limits their chemical potentials. The Fermi level is in the middle of HSE06's gap, and each method has its own lowest charge there. The elements have r²SCAN's structures and magnetic orders in each method, but for weak moments and moves worth under 0.05 eV, and any change that r²SCAN found in a larger supercell is added in each. Unless it's noted otherwise, the r²SCAN and rev-vdW-DF2 values are VASP's, shifted by our DFT code's difference from it on single points in r²SCAN. The HSE06 value comes from the same code and supercells as its levels, with no dispersion forces. The rev-vdW-DF2 value comes from single points in VASP on r²SCAN's structures and spins, at each charge within 0.5 eV of the lowest in r²SCAN. HSE06's and rev-vdW-DF2's formation energies haven't been checked against measurements. HSE06's value rests on elemental Ti, and a hybrid is poorly suited to a metal with partly filled d bands.", "r²SCAN": {"program": "VASP, shifted towards our DFT code", "charge": 1, "energy_eV": -0.26}, "HSE06": {"program": "our DFT code", "charge": 1, "energy_eV": -0.47, "by_charge_with_fermi_level_at_valence_band_top_eV": {"+2": -2.77, "+1": -2.16, "0": -0.28}}, "rev-vdW-DF2": {"program": "VASP, shifted towards our DFT code", "charge": 1, "energy_eV": 0.02}, "agreement": {"on_the_sign": "too near zero to tell", "spread_eV": 0.49, "spread_as_percent_of_the_mean_size": 196}}, "explaining_quantities": {"about": "These are for the first supercell, and the charges that came out stable, except those whose energy is only an estimate. Each functional relaxes from the last one's structure, and stops once it's predicted to gain under 8 meV more (16 in r²SCAN, after its first step), so distances may be a few hundredths of an Å off its own minimum, or still the last one's. One k-point can split bonds that should be equal, by as much as 6% for a soft centre in a narrow gap, and so a splitting of that size doesn't show a real distortion. A guest's move off its site may be false too. Orbitals are Kohn–Sham ones at the supercell's one k-point, which misses the band edges, and count from that functional's own valence-band top with no correction for the cell's charge, so they aren't transition levels. The nearest atoms needn't all be bonded.", "host_band_edges_on_r²SCAN's_structure_with_the_mean_potentials_aligned": {"r²SCAN": {"valence_band_top_eV": 0.0, "conduction_band_bottom_eV": 2.7}, "HSE06": {"valence_band_top_eV": -0.45, "conduction_band_bottom_eV": 2.92}}, "host_static_permittivity_in_r²SCAN_principal_values": [8.5, 8.5, 8.5], "r²SCAN": {"moments_and_shares": "within VASP's atomic spheres", "nearest_atoms_of_the_replaced_atom_Å": {"S": [2.33, 2.33, 2.34, 2.34]}, "by_charge": {"+2": {"no_atom_moved_in_this_functional": true, "nearest_atoms_Å": {"S": [2.29, 2.29, 2.3, 2.3]}, "guest_off_its_site_Å": 0.06, "largest_move_of_a_host_atom_Å": 0.11, "the_cell's_moment_μB": 0, "highest_filled_orbital": {"eV": -0.21, "percent_on_the_guest": 1}, "lowest_empty_orbital": {"eV": 1.22, "percent_on_the_guest": 84}}, "+1": {"nearest_atoms_Å": {"S": [2.38, 2.38, 2.38, 2.38]}, "guest_off_its_site_Å": 0.06, "largest_move_of_a_host_atom_Å": 0.09, "the_cell's_moment_μB": 1, "moment_on_the_guest_μB": 0.89, "highest_filled_orbital": {"eV": 0.99, "percent_on_the_guest": 85}, "lowest_empty_orbital": {"eV": 1.58, "percent_on_the_guest": 88}}, "0": {"nearest_atoms_Å": {"S": [2.44, 2.44, 2.45, 2.45]}, "guest_off_its_site_Å": 0.02, "largest_move_of_a_host_atom_Å": 0.12, "the_cell's_moment_μB": 2, "moment_on_the_guest_μB": 1.58, "highest_filled_orbital": {"eV": 1.99, "percent_on_the_guest": 90}, "lowest_empty_orbital": {"eV": 3.42, "percent_on_the_guest": 75}}}}, "HSE06": {"moments_and_shares": "Hirshfeld's and Voronoi's, in our DFT code", "nearest_atoms_of_the_replaced_atom_Å": {"S": [2.33, 2.33, 2.34, 2.34]}, "by_charge": {"+2": {"nearest_atoms_Å": {"S": [2.28, 2.28, 2.28, 2.28]}, "guest_off_its_site_Å": 0.05, "largest_move_of_a_host_atom_Å": 0.11, "the_cell's_moment_μB": 0, "highest_filled_orbital": {"eV": -0.24, "percent_on_the_guest": 1}, "lowest_empty_orbital": {"eV": 2.13, "percent_on_the_guest": 69}}, "+1": {"nearest_atoms_Å": {"S": [2.35, 2.35, 2.36, 2.36]}, "guest_off_its_site_Å": 0.06, "largest_move_of_a_host_atom_Å": 0.07, "the_cell's_moment_μB": 1, "moment_on_the_guest_μB": 0.89, "highest_filled_orbital": {"eV": 0.32, "percent_on_the_guest": 65}, "lowest_empty_orbital": {"eV": 2.68, "percent_on_the_guest": 72}}, "0": {"nearest_atoms_Å": {"S": [2.42, 2.42, 2.43, 2.43]}, "guest_off_its_site_Å": 0.03, "largest_move_of_a_host_atom_Å": 0.1, "the_cell's_moment_μB": 2, "moment_on_the_guest_μB": 1.66, "highest_filled_orbital": {"eV": 1.69, "percent_on_the_guest": 76}, "lowest_empty_orbital": {"eV": 4.33, "percent_on_the_guest": 7}}}}, "DD-RSH-CAM": {"moments_and_shares": "Hirshfeld's and Voronoi's, in our DFT code", "nearest_atoms_of_the_replaced_atom_Å": {"S": [2.33, 2.33, 2.34, 2.34]}, "by_charge": {"+2": {"nearest_atoms_Å": {"S": [2.27, 2.28, 2.28, 2.28]}, "guest_off_its_site_Å": 0.05, "largest_move_of_a_host_atom_Å": 0.1, "the_cell's_moment_μB": 0, "highest_filled_orbital": {"eV": -0.25, "percent_on_the_guest": 1}, "lowest_empty_orbital": {"eV": 2.98, "percent_on_the_guest": 68}}, "+1": {"nearest_atoms_Å": {"S": [2.35, 2.35, 2.36, 2.36]}, "guest_off_its_site_Å": 0.05, "largest_move_of_a_host_atom_Å": 0.08, "the_cell's_moment_μB": 1, "moment_on_the_guest_μB": 0.91, "highest_filled_orbital": {"eV": -0.19, "percent_on_the_guest": 16}, "lowest_empty_orbital": {"eV": 3.66, "percent_on_the_guest": 69}}, "0": {"nearest_atoms_Å": {"S": [2.42, 2.42, 2.43, 2.43]}, "guest_off_its_site_Å": 0.03, "largest_move_of_a_host_atom_Å": 0.1, "the_cell's_moment_μB": 2, "moment_on_the_guest_μB": 1.7, "highest_filled_orbital": {"eV": 1.31, "percent_on_the_guest": 76}, "lowest_empty_orbital": {"eV": 5.1, "percent_on_the_guest": 2}}}}}, "structure": {"host": {"relaxed_in": "r²SCAN", "relaxed_by": "our DFT code", "cell": {"a": 5.39}, "sites": [["Zn", "4a", 0, 0, 0], ["S", "4c", 0.25, 0.25, 0.25]], "starting_structure": "a measured one from the Crystallography Open Database"}, "defect_in_r²SCAN": {"supercell_vectors_Å": [[-8.085, 0.0, 8.085], [0.0, 8.085, 8.085], [-8.085, 8.085, 0.0]], "the_16_nearest_atoms_from_the_guest_by_charge_Å": {"+2": [["S", -1.3, 1.36, -1.3], ["S", 1.3, 1.38, 1.3], ["S", 1.34, -1.28, -1.36], ["S", -1.36, -1.28, 1.34], ["Zn", 2.74, -2.68, 0.05], ["Zn", 0.05, -2.69, 2.75], ["Zn", -0.07, -2.68, -2.76], ["Zn", -2.76, -2.68, -0.06], ["Zn", 2.73, 0.01, 2.73], ["Zn", -2.75, 0.0, -2.75], ["Zn", -2.76, 0.13, 2.74], ["Zn", 2.74, 0.13, -2.76], ["Zn", 0.05, 2.8, -2.74], ["Zn", 2.74, 2.81, -0.08], ["Zn", -0.08, 2.81, 2.74], ["Zn", -2.75, 2.81, 0.07]], "+1": [["S", 1.42, -1.33, -1.37], ["S", -1.43, -1.33, 1.36], ["S", -1.38, 1.4, -1.34], ["S", 1.38, 1.41, 1.34], ["Zn", 0.01, -2.67, 2.73], ["Zn", -0.03, -2.67, -2.73], ["Zn", 2.75, -2.69, 0.03], ["Zn", -2.76, -2.69, -0.04], ["Zn", 2.73, 0.04, 2.73], ["Zn", -2.73, 0.03, -2.73], ["Zn", 2.73, 0.1, -2.74], ["Zn", -2.74, 0.1, 2.74], ["Zn", -0.03, 2.78, 2.71], ["Zn", 0.02, 2.78, -2.72], ["Zn", 2.72, 2.79, -0.05], ["Zn", -2.73, 2.79, 0.04]], "0": [["S", 1.41, -1.4, -1.41], ["S", -1.42, -1.4, 1.41], ["S", 1.41, 1.43, 1.4], ["S", -1.41, 1.43, -1.41], ["Zn", 0.0, -2.69, 2.72], ["Zn", 0.0, -2.69, -2.72], ["Zn", -2.72, -2.69, -0.01], ["Zn", 2.72, -2.69, 0.0], ["Zn", -2.71, 0.03, 2.71], ["Zn", 2.72, 0.03, 2.71], ["Zn", 2.71, 0.02, -2.72], ["Zn", -2.71, 0.02, -2.72], ["Zn", -0.01, 2.74, 2.71], ["Zn", 0.0, 2.74, -2.72], ["Zn", 2.71, 2.74, -0.01], ["Zn", -2.71, 2.74, 0.0]]}}}, "notes": {"on all the methods": ["Charges from +2 to −4 were calculated, in a supercell of 54 atoms whose images lie 11.4 Å apart. There, at one mean-value k-point, away from Γ, VASP relaxed 51 defect structures with PBEsol, and then, with r²SCAN, the best at each charge that the defect held. A relaxation stops, often at its first step in the second functional, once it is predicted to gain under 4 meV more in the first or 8 meV in the second (16 after its first step), and that gain is counted. One that runs out of steps may have up to 50 meV left. The size correction (after Kumagai and Oba) uses a static permittivity of 8.5. Of the structures in PBEsol, 12 began from random distortions, at charges of +2, +1 and 0. Where PBEsol left other forms near the best there, the lowest few were relaxed in r²SCAN too. Last, three in PBEsol began from the best structure of a nearby charge. That stage found no clearly lower state that is counted. Afterwards the best structure was relaxed again in r²SCAN with another net moment: 2 μB at −2. Such starting structures were picked by the spins that a hybrid or a second code had found in a first pass, by close d orbitals, or by the next charge's new spin. That gave a lower state, in the first supercell by 0.97 eV at −2 (from 0 to 2 μB).", "Only the nearest neighbours are listed, so longer bonds may be left out.", "Every value leaves out spin–orbit coupling, which in r²SCAN narrows the host's gap by 0.02 eV (1%).", "The host was relaxed with its symmetry kept. On a coarser k-mesh that both codes took, VASP's gap with the supercell's PAW files differs from our DFT code's in HSE06 by −0.023 eV (−0.7%), and in DD-RSH-CAM by −0.018 eV (−0.4%).", "DD-RSH-CAM's share of exact exchange comes from the electronic permittivity in r²SCAN, and wasn't made self-consistent. Fitted to the screening in the random-phase approximation on r²SCAN's bands, its inverse range is 1.30 Å⁻¹.", "The search can still miss a lower structure. In 91 settled defects of a random sample, twelve further random starting structures at each charge that they held lowered the least energy at some Fermi level by over 0.1 eV in 11, in r²SCAN's first supercell. The median of those falls was 0.4 eV (17% of the gap), and the largest 1.9 eV. Counting unstable charges too, 27 of 424 states fell by over 0.1 eV. This record's values include no such further random structures.", "To scale any error here, 0.1 eV is 3% of this crystal's gap in HSE06. The tests and other runs of ours that the methods' notes cite mostly used earlier builds of the programs."], "on r²SCAN": ["Aligned by the mean electrostatic potential, HSE06's valence-band top lies 0.45 eV below r²SCAN's, and its conduction-band bottom 0.22 eV above r²SCAN's, whose gap is 2.70 eV with the supercell's settings. Unless it is said below, a deep level stays put while those edges move, so its depth changes by that edge's shift.", "With r²SCAN, VASP also relaxed the states that are stable or nearly so in a larger supercell, of 128 atoms whose images lie 15.2 Å apart, and corrected them likewise. That changed their energies by +0.02 eV at +2, +0.02 eV at +1 and 0.00 eV at 0. The results include those changes, while the structures and the relaxation that follows a capture are the first cell's. Any other charge takes the change of the nearest one that was repeated. Counting from the valence-band top, the first cell alone gave (+2/+1) at 0.95 eV; (+1/0) at 1.97 eV.", "At a charge of +2, it has 4 S at 2.30 Å, where Zn had 4 S at 2.33 Å. At a charge of +1, with one unpaired electron and 88% of the atoms' spin on one Ti, it has 4 S at 2.38 Å, where Zn had 4 S at 2.33 Å. At a charge of 0, with two unpaired electrons and 90% of the atoms' spin on one Ti, it has 4 S at 2.45 Å, where Zn had 4 S at 2.33 Å.", "Of that relaxation, 0.14 eV is the correction for the cell's size, mostly for the ions' polarisation beyond it. The motion and its forces are only those within the cell. By the forces that set off that motion, the phonons' mean energy is 36 meV, and so the Huang–Rhys factor is 11. That makes the band 0.28 eV wide at half its height in the cold, and 0.36 eV at 300 K. The two states' parabolas cross 1.5 eV up, which is the classical barrier to capture without light. Any error in HSE06's gap passes into these energies. Stiff modes rule the phonons' mean energy, so the Huang–Rhys factor is a lower bound. This isn't the light of a transition within Ti's own d or f shells, which wasn't calculated. In our tests of an earlier version of this method in GaN, emission peaks were 0.15 to 0.9 eV too low, or 4 to 26% of its gap.", "Where Ti has a partly filled d or f shell, its levels are less sure, since r²SCAN misplaces such a shell.", "With the Fermi level at the valence-band top, the formation energy is 13.91 eV at a charge of −3 and 18.62 eV at −4. By these runs those charges are never stable, and in a larger cell the defect may not keep them.", "With the Fermi level less than 0.77 eV above the valence-band top its energy is below zero, so it would form until it had pushed the Fermi level back.", "HSE06 often makes so wide a gap too narrow, by a few tenths of an eV or, in the widest, by over 2 eV, so levels may lie further from one edge or both than is given, and one just inside the true gap may be missed. The edges' error also passes into the formation energies of charged states, and of those with a shallow or localised carrier.", "The chemical potentials rest on energies at 0 K in r²SCAN, by our DFT code, of the elements, the host and any competing phases, each relaxed within its symmetry and searched for lower magnetic states in small cells. Those phases were picked from lists of known and predicted crystals by earlier calculations and learned potentials' estimates, so one may have been missed. Unmeasured cells that seem to be only the host with a little of the guest weren't counted.", "The formation energy depends only on the difference between the two chemical potentials, and other pairs may give the same."], "on HSE06": ["Our DFT code then relaxed the perfect cell and eight of the defect's structures in HSE06, on the same lattice. The perfect cell's atoms hardly moved. The valence-band top is the perfect cell's highest level, moved by HSE06's step from its k-point to the true top, and the gap of 3.4 eV is HSE06's by our DFT code.", "At each structure's end our DFT code searched for a lower electronic state, with the net spin free. The atoms were held in that search, so it can miss a state that is lower only once they have moved. For the states that count it found none more than 0.03 eV lower.", "With r²SCAN, VASP also relaxed the states that are stable or nearly so in a larger supercell, of 128 atoms whose images lie 15.2 Å apart, and corrected them likewise. That changed their energies by +0.02 eV at +2, +0.02 eV at +1 and 0.00 eV at 0. HSE06 wasn't run in that cell, and its energies at those charges are given the same changes. Any other charge takes the change of the nearest one that was repeated.", "As the Fermi level rises through the gap, the defect's charge goes from +2 to +1, then 0. (+2/+1) lies 0.61 eV above the valence-band top and 2.77 eV below the conduction-band bottom. (+1/0) lies 1.88 eV above the valence-band top and 1.49 eV below the conduction-band bottom. No negative state was found to be stable in the gap.", "At a charge of +2, it has 4 S at 2.28 Å, where Zn had 4 S at 2.33 Å. At a charge of +1, with one unpaired electron and 89% of the atoms' spin on one Ti, it has 4 S at 2.36 Å, where Zn had 4 S at 2.33 Å. At a charge of 0, with two unpaired electrons and 83% of the atoms' spin on one Ti, it has 4 S at 2.42 Å, where Zn had 4 S at 2.33 Å.", "The defect's own relaxation in HSE06 gained 0.01 eV at +2, 0.01 eV at +1, 0.01 eV at 0, 0.02 eV at −1, 0.02 eV at −2, 0.02 eV at −3 and 0.03 eV at −4.", "At a charge of 0 the defect can capture a hole from the valence-band top, which frees 1.88 eV. The atoms then move, by 1.4 amu^½ Å in mass-weighted distance, and give 0.36 eV to phonons, so the emission peaks at 1.52 eV. Of that relaxation, 0.14 eV is the correction for the cell's size, mostly for the ions' polarisation beyond it. The motion and its forces are only those within the cell. By the forces that set off that motion, the phonons' mean energy is 37 meV, and so the Huang–Rhys factor is 9.7. That makes the band 0.27 eV wide at half its height in the cold, and 0.35 eV at 300 K. The two states' parabolas cross 1.6 eV up, which is the classical barrier to capture without light. Any error in HSE06's gap passes into these energies. Stiff modes rule the phonons' mean energy, so the Huang–Rhys factor is a lower bound. This isn't the light of a transition within Ti's own d or f shells, which wasn't calculated. This hybrid's light, as it's calculated here, wasn't checked against measurement.", "Where Ti has a partly filled d or f shell, its levels are less sure, since its starting structures and spins come from semilocal functionals, and a hybrid too can misplace such a shell.", "HSE06 often makes so wide a gap too narrow, by a few tenths of an eV or, in the widest, by over 2 eV, so levels may lie further from one edge or both than is given, and one just inside the true gap may be missed."], "on DD-RSH-CAM": ["Our DFT code then relaxed the perfect cell and eight of the defect's structures in DD-RSH-CAM, on the same lattice. The perfect cell's atoms hardly moved. The valence-band top is the perfect cell's highest level, moved by DD-RSH-CAM's step from its k-point to the true top, and the gap of 4.1 eV is DD-RSH-CAM's by our DFT code. DD-RSH-CAM's share of exact exchange falls from 100% at short range to 18% at long range, which is the inverse of the crystal's electronic permittivity, and is half way between at 0.4 Å.", "At each structure's end our DFT code searched for a lower electronic state, with the net spin free. The atoms were held in that search, so it can miss a state that is lower only once they have moved. For the states that count it found none more than 0.03 eV lower.", "With r²SCAN, VASP also relaxed the states that are stable or nearly so in a larger supercell, of 128 atoms whose images lie 15.2 Å apart, and corrected them likewise. That changed their energies by +0.02 eV at +2, +0.02 eV at +1 and 0.00 eV at 0. DD-RSH-CAM wasn't run in that cell, and its energies at those charges are given the same changes. Any other charge takes the change of the nearest one that was repeated.", "As the Fermi level rises through the gap, the defect's charge goes from +2 to +1, then 0. (+2/+1) lies 0.74 eV above the valence-band top and 3.35 eV below the conduction-band bottom. (+1/0) lies 2.23 eV above the valence-band top and 1.86 eV below the conduction-band bottom. No negative state was found to be stable in the gap.", "That puts (+2/+1) 2.43 eV and (+1/0) 1.43 eV below HSE06's conduction-band bottom.", "At a charge of +2, it has 4 S at 2.28 Å, where Zn had 4 S at 2.33 Å. At a charge of +1, with one unpaired electron and 91% of the atoms' spin on one Ti, it has 4 S at 2.35 Å, where Zn had 4 S at 2.33 Å. At a charge of 0, with two unpaired electrons and 85% of the atoms' spin on one Ti, it has 4 S at 2.43 Å, where Zn had 4 S at 2.33 Å.", "The defect's own relaxation in DD-RSH-CAM gained 0.03 eV at +2, 0.02 eV at +1, 0.01 eV at 0, 0.02 eV at −1, 0.05 eV at −2, 0.06 eV at −3 and 0.09 eV at −4.", "At a charge of 0 the defect can capture a hole from the valence-band top, which frees 2.23 eV. The atoms then move, by 1.4 amu^½ Å in mass-weighted distance, and give 0.40 eV to phonons, so the emission peaks at 1.83 eV. Of that relaxation, 0.14 eV is the correction for the cell's size, mostly for the ions' polarisation beyond it. The motion and its forces are only those within the cell. By the forces that set off that motion, the phonons' mean energy is 39 meV, and so the Huang–Rhys factor is 10. That makes the band 0.29 eV wide at half its height in the cold, and 0.37 eV at 300 K. The two states' parabolas cross 2.1 eV up, which is the classical barrier to capture without light. Any error in DD-RSH-CAM's gap passes into these energies. Stiff modes rule the phonons' mean energy, so the Huang–Rhys factor is a lower bound. This isn't the light of a transition within Ti's own d or f shells, which wasn't calculated. This hybrid's light, as it's calculated here, wasn't checked against measurement.", "Where Ti has a partly filled d or f shell, its levels are less sure, since its starting structures and spins come from semilocal functionals, and a hybrid too can misplace such a shell."]}, "run_times": ["HSE06 single point, with a search for lower states, in our DFT code, 2 runs (54 atoms): 101 to 1,091 s each on 8 vCPUs (AMD EPYC, Intel Xeon).", "HSE06 relaxation, with a search for lower states, in our DFT code, 9 runs (54 atoms): 49 to 1,129 s each on 8 vCPUs (AMD EPYC, Intel Xeon).", "HSE06 band edges of the host in our DFT code (2 atoms): 5 s on 16 vCPUs (AMD EPYC).", "DD-RSH-CAM single point, with a search for lower states, in our DFT code, 2 runs (54 atoms): 145 to 845 s each on 8 vCPUs (AMD EPYC, Intel Xeon).", "DD-RSH-CAM relaxation, with a search for lower states, in our DFT code, 9 runs (54 atoms): 76 to 1,305 s each on 8 vCPUs (AMD EPYC, Intel Xeon).", "DD-RSH-CAM band edges of the host in our DFT code (2 atoms): 6 s on 16 vCPUs (AMD EPYC).", "HSE06 single point of a reference in our DFT code, 2 runs (2 atoms): 21 to 24 s each on 8 vCPUs (AMD EPYC).", "r²SCAN single point, with a search for lower states, in our DFT code, 4 runs (54 atoms): 26 to 205 s each on 8 vCPUs (AMD EPYC, Intel Xeon).", "r²SCAN single point of a reference in our DFT code, 2 runs (2 atoms): 3 to 5 s each on 8 vCPUs (AMD EPYC).", "G₀W₀ of the host in our DFT code (2 atoms): 7 s on 16 vCPUs (AMD EPYC).", "G₀W₀ of a doped supercell in our DFT code (54 atoms): 109 s on 16 vCPUs (Intel Xeon)."]}